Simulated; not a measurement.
{"material": "amorphous SiO₂/largely crystalline HfO₂ with an oxide layer of 75% Li and 25% Al", "family": "dipole layers between amorphous silica and largely crystalline hafnia", "design": {"dopant": "Al", "codopant": "Li", "share": 75}, "added_cations_1e14_per_cm2": {"Al": 1.81, "Li": 5.44}, "method": "Learned potentials made this structure. NEP89 quenched the two films, and PET-MAD relaxed them, and then, with every mass set to 25 u, melted the middle of the stack at 5000 K, held it at 3200 K for 4.5 ps, cooled it to 1400 K in 9 ps and then to 100 K, and relaxed it. r²SCAN at 500 eV (PAW, Γ point, dipole correction) then relaxed it for up to 12 steps, towards 0.12 eV/Å. Atoms tagged 0 stayed where the potentials put them, and those tagged 2 moved as one body. The undoped stacks' and crystalline oxides' values were calculated beforehand in the DFT code, with the same PAW files. A threshold shift is the vacuum step of a blank, which is the same stack with a layer of HfO₂, less this stack's.", "check_against_measurements": "This method missed its check: for six elements, differences between mean shifts were 0.32 V off, where 0.25 was allowed and predicting no change gives 0.44. That supports a large change's direction, and not its size. The other quantities are unchecked. Measured with Al alone, in other stacks: +40 mV for each 10¹⁴/cm² (Suarez-Segovia et al., IEEE Electron Device Letters), and +0.12 V for 0.56 nm of its oxide (Zheng et al., IEEE Transactions on Electron Devices, 2022). No measured shift was compared for Li.", "limits": "There is no silicon channel, gate metal or fixed charge, and the layer was put at the interface by hand. The potentials have no explicit long-range electrostatics. PET-MAD's energies favour large dipoles more than r²SCAN's do, so it probably exaggerates differences between layers. The slab's free faces can set its gap. The melt's height is fixed by an assumed volume for each oxide, which the added thickness mostly repeats.", "note": "This is one small glass. Its step scatters from glass to glass by 0.6 to 1.2 V, depending on the layer, so only the mean of many is a prediction. A state's shares are as the DFT code divides it among the atoms, and another division would give other shares.", "zero_of_the_shifts": "The blank only adds HfO₂ to HfO₂, which should shift nothing, yet its vacuum step lies 0.26 ± 0.05 V from that of the stack with no layer, for an unknown cause. So the zero of these shifts is unsure by about that much, and those from the blank were mostly more negative than the measured ones.", "threshold_shift_of_all_cells_V": {"mean": -0.633, "standard_error": 0.081, "cells": 126, "mean_from_the_stack_with_no_layer": -0.372}, "r2SCAN": {"vacuum_step_hafnia_less_silica_eV": -0.809, "slab_gap_eV": 4.34, "highest_filled_state_shares": {"O": 0.92, "Si": 0.0, "Hf": 0.05, "Al": 0.0, "Li": 0.03}, "lowest_empty_state_shares": {"O": 0.41, "Si": 0.0, "Hf": 0.59, "Al": 0.0, "Li": 0.0}, "threshold_shift_V": -1.046, "largest_force_left_eV_per_angstrom": 0.103, "dopants": {"Al": {"effective_coordination_number": 4.38, "oxygen_bond_angstrom": 1.809, "share_of_its_oxygens_on_Si": 0.57, "share_of_its_oxygens_on_Hf": 0.57}, "Li": {"effective_coordination_number": 2.88, "oxygen_bond_angstrom": 1.952, "share_of_its_oxygens_on_Si": 0.53, "share_of_its_oxygens_on_Hf": 0.53}}, "Si_O_Si_bridges": 42, "oxygens_on_one_Si": 12, "O_O_bonds": 0}, "structure_from_the_learned_potentials": {"cell_angstrom": [10.5, 10.5, 28.0], "elements": "O O O O O O O O O O Si O O Si O Si O Si Si Si O O Si O Si Si O O O O O O O O O Si Si Si Si O O O O Si Si Si Si O O O O O O Si O Si Si Si O Si Si O O O Si O O O O O O O Hf O O Hf O O O Hf Hf O Hf O Hf Hf Hf Hf O Hf O O Hf O O O Hf Hf Hf O O O O O O O O O O O O Hf Hf O Hf Hf O O O Hf O O Hf O O O O O Hf O O O O O O Hf O O Hf O O O O Hf O Al Li Li Li Li O O Al Li O Li O O", "tags": "00000010100110011001011100111000000101111111001101010010101110101011111111121122221111221121212211222221111222121122121111112121212212212211222211111111111111", "positions_angstrom": [[5.554, 1.892, 6.396], [6.562, 4.452, 5.887], [10.26, 9.547, 7.833], [0.335, 1.472, 8.952], [4.855, 10.169, 7.76], [3.696, 0.195, 5.419], [6.731, 9.114, 12.688], [0.95, 10.071, 5.506], [0.616, 7.977, 12.92], [6.982, 8.707, 7.861], [5.445, 3.518, 6.69], [2.395, 5.694, 13.009], [3.331, 9.217, 10.117], [2.313, 3.588, 6.323], [0.058, 5.784, 8.098], [3.352, 7.682, 9.623], [9.952, 5.469, 13.19], [0.138, 5.9, 6.484], [1.889, 1.726, 8.555], [10.097, 6.808, 12.293], [4.656, 7.613, 8.665], [1.99, 7.086, 9.01], [1.989, 0.448, 15.215], [7.927, 3.804, 9.873], [2.177, 0.62, 5.879], [10.296, 10.442, 9.161], [5.077, 2.052, 14.356], [1.889, 10.226, 12.19], [9.464, 2.282, 11.638], [8.821, 9.131, 5.802], [3.919, 3.954, 6.232], [5.776, 3.847, 8.28], [0.394, 7.495, 6.134], [2.238, 0.575, 7.488], [6.264, 9.827, 5.62], [6.19, 10.143, 11.568], [7.304, 8.705, 6.247], [2.271, 10.304, 10.636], [0.884, 6.01, 9.553], [10.06, 1.666, 17.017], [8.94, 0.161, 9.968], [6.082, 5.673, 10.098], [4.845, 0.206, 12.192], [2.568, 4.526, 11.871], [7.601, 5.665, 6.33], [6.919, 4.729, 9.084], [8.931, 0.786, 11.498], [2.577, 10.26, 16.536], [7.612, 5.646, 7.952], [10.406, 6.604, 10.69], [9.173, 5.46, 5.883], [9.717, 10.243, 12.45], [2.057, 3.175, 7.871], [10.387, 9.056, 6.29], [0.888, 9.702, 10.041], [5.102, 0.3, 6.276], [4.94, 5.802, 11.188], [5.566, 8.991, 8.626], [1.618, 4.77, 10.473], [0.61, 9.605, 12.996], [5.878, 6.243, 13.949], [7.103, 7.134, 5.793], [4.167, 4.398, 11.487], [1.957, 2.213, 5.457], [7.845, 8.29, 13.479], [1.336, 4.87, 5.973], [6.026, 9.503, 10.1], [3.68, 6.744, 10.853], [2.224, 3.153, 12.696], [8.694, 7.611, 12.294], [2.621, 1.271, 9.96], [7.3, 0.879, 11.678], [5.932, 3.488, 15.604], [6.269, 4.692, 13.989], [8.217, 7.197, 18.917], [1.211, 7.272, 21.048], [4.668, 6.763, 14.885], [7.994, 4.665, 18.448], [8.211, 5.906, 22.524], [9.961, 4.607, 22.153], [4.714, 2.023, 21.051], [4.714, 5.904, 22.52], [9.733, 5.934, 18.402], [10.172, 9.159, 17.096], [1.333, 3.194, 17.093], [8.439, 8.405, 16.569], [6.459, 9.856, 22.15], [6.464, 4.61, 22.151], [3.101, 0.703, 14.074], [6.356, 0.668, 18.42], [6.46, 8.383, 20.758], [2.947, 7.172, 16.676], [1.21, 2.021, 21.052], [9.382, 6.608, 16.554], [1.21, 8.712, 22.573], [8.209, 0.654, 22.528], [4.711, 8.391, 16.484], [9.976, 0.169, 18.369], [9.959, 9.858, 22.151], [2.962, 3.133, 20.767], [9.962, 3.133, 20.765], [8.208, 8.713, 22.57], [4.715, 3.463, 22.578], [0.805, 10.1, 14.533], [1.312, 9.815, 18.889], [6.477, 7.602, 16.954], [10.277, 4.082, 17.881], [4.708, 0.654, 22.523], [9.961, 8.383, 20.761], [2.961, 8.384, 20.761], [1.24, 4.858, 15.752], [8.211, 7.271, 21.046], [2.927, 6.04, 18.426], [1.81, 2.087, 15.417], [4.71, 7.272, 21.046], [2.962, 4.607, 22.153], [1.582, 1.902, 18.704], [1.212, 5.902, 22.522], [5.173, 9.6, 15.075], [6.494, 6.043, 18.343], [7.929, 9.913, 17.917], [1.117, 6.821, 18.828], [2.814, 5.714, 14.952], [3.781, 4.029, 15.006], [8.212, 3.464, 22.578], [4.791, 9.771, 18.0], [9.958, 5.854, 20.566], [4.684, 6.918, 18.902], [8.211, 2.021, 21.053], [5.616, 4.838, 17.053], [1.211, 3.461, 22.581], [2.954, 0.605, 20.567], [6.614, 2.016, 16.951], [2.961, 5.856, 20.567], [9.957, 0.605, 20.568], [2.955, 0.371, 18.526], [4.711, 8.712, 22.574], [6.458, 0.606, 20.567], [8.515, 2.988, 17.372], [4.622, 1.661, 18.97], [1.208, 0.653, 22.525], [6.463, 5.856, 20.563], [6.464, 3.134, 20.764], [2.96, 9.859, 22.151], [8.531, 9.083, 14.697], [3.227, 2.562, 14.116], [0.086, 3.465, 12.658], [10.215, 5.666, 15.15], [9.54, 2.966, 9.829], [7.498, 2.901, 11.395], [5.586, 6.579, 12.421], [7.246, 7.015, 14.338], [4.813, 0.347, 13.934], [8.186, 4.907, 14.092], [8.008, 3.698, 15.582], [1.324, 8.491, 17.487], [8.21, 1.716, 18.983], [2.83, 4.227, 17.881]]}, "structure_after_r2SCAN": {"cell_angstrom": [10.5, 10.5, 28.0], "elements": "O O O O O O O O O O Si O O Si O Si O Si Si Si O O Si O Si Si O O O O O O O O O Si Si Si Si O O O O Si Si Si Si O O O O O O Si O Si Si Si O Si Si O O O Si O O O O O O O Hf O O Hf O O O Hf Hf O Hf O Hf Hf Hf Hf O Hf O O Hf O O O Hf Hf Hf O O O O O O O O O O O O Hf Hf O Hf Hf O O O Hf O O Hf O O O O O Hf O O O O O O Hf O O Hf O O O O Hf O Al Li Li Li Li O O Al Li O Li O O", "tags": "00000010100110011001011100111000000101111111001101010010101110101011111111121122221111221121212211222221111222121122121111112121212212212211222211111111111111", "positions_angstrom": [[5.554, 1.892, 6.396], [6.562, 4.452, 5.887], [10.26, 9.547, 7.833], [0.335, 1.472, 8.952], [4.855, 10.169, 7.76], [3.696, 0.195, 5.419], [6.572, 9.135, 12.693], [0.95, 10.071, 5.506], [0.477, 7.949, 12.917], [6.982, 8.707, 7.861], [5.445, 3.518, 6.69], [2.268, 5.718, 12.977], [3.317, 9.214, 10.114], [2.313, 3.588, 6.323], [0.058, 5.784, 8.098], [3.324, 7.69, 9.594], [9.766, 5.47, 13.141], [0.138, 5.9, 6.484], [1.889, 1.726, 8.555], [9.947, 6.813, 12.261], [4.656, 7.613, 8.665], [1.932, 7.139, 9.0], [1.799, 0.472, 15.185], [7.936, 3.802, 9.854], [2.177, 0.62, 5.879], [10.296, 10.442, 9.161], [4.885, 2.107, 14.313], [1.848, 10.141, 12.195], [9.393, 2.278, 11.625], [8.821, 9.131, 5.802], [3.919, 3.954, 6.232], [5.776, 3.847, 8.28], [0.394, 7.495, 6.134], [2.238, 0.575, 7.488], [6.264, 9.827, 5.62], [6.096, 10.176, 11.563], [7.304, 8.705, 6.247], [2.26, 10.294, 10.651], [0.84, 6.048, 9.553], [9.764, 1.744, 16.967], [8.913, 0.18, 9.923], [6.054, 5.627, 10.118], [4.743, 0.273, 12.151], [2.473, 4.55, 11.854], [7.601, 5.665, 6.33], [6.919, 4.729, 9.084], [8.87, 0.782, 11.458], [2.35, 10.28, 16.515], [7.612, 5.646, 7.952], [10.321, 6.629, 10.668], [9.173, 5.46, 5.883], [9.647, 10.222, 12.387], [2.057, 3.175, 7.871], [10.387, 9.056, 6.29], [0.873, 9.704, 10.046], [5.102, 0.3, 6.276], [4.875, 5.786, 11.171], [5.566, 8.991, 8.626], [1.56, 4.8, 10.444], [0.517, 9.574, 12.959], [5.676, 6.313, 13.929], [7.103, 7.134, 5.793], [4.081, 4.399, 11.505], [1.957, 2.213, 5.457], [7.695, 8.304, 13.463], [1.336, 4.87, 5.973], [5.992, 9.519, 10.098], [3.611, 6.701, 10.79], [2.082, 3.176, 12.661], [8.546, 7.627, 12.273], [2.609, 1.261, 9.966], [7.24, 0.875, 11.647], [5.674, 3.549, 15.595], [6.017, 4.752, 13.981], [7.926, 7.266, 18.883], [0.908, 7.328, 21.022], [4.438, 6.841, 14.818], [7.709, 4.737, 18.435], [7.908, 5.963, 22.497], [9.658, 4.663, 22.126], [4.41, 2.079, 21.024], [4.41, 5.96, 22.494], [9.444, 5.995, 18.384], [9.892, 9.254, 17.07], [1.024, 3.243, 17.028], [8.175, 8.469, 16.551], [6.156, 9.912, 22.124], [6.161, 4.667, 22.124], [2.935, 0.734, 14.066], [6.067, 0.728, 18.397], [6.156, 8.439, 20.732], [2.692, 7.202, 16.629], [0.907, 2.077, 21.026], [9.142, 6.684, 16.538], [0.907, 8.768, 22.547], [7.906, 0.71, 22.501], [4.448, 8.455, 16.45], [9.697, 0.257, 18.334], [9.656, 9.914, 22.124], [2.659, 3.189, 20.74], [9.658, 3.189, 20.738], [7.905, 8.769, 22.544], [4.411, 3.52, 22.551], [0.66, 10.079, 14.493], [1.029, 9.873, 18.869], [6.202, 7.661, 16.923], [9.991, 4.165, 17.81], [4.404, 0.71, 22.496], [9.658, 8.439, 20.734], [2.658, 8.44, 20.734], [0.984, 4.872, 15.642], [7.907, 7.327, 21.019], [2.632, 6.106, 18.404], [1.586, 2.103, 15.382], [4.407, 7.328, 21.02], [2.659, 4.663, 22.126], [1.274, 1.948, 18.65], [0.909, 5.959, 22.495], [4.996, 9.668, 15.069], [6.2, 6.11, 18.319], [7.641, 9.988, 17.876], [0.827, 6.888, 18.796], [2.597, 5.738, 14.941], [3.54, 4.044, 15.033], [7.909, 3.52, 22.551], [4.525, 9.824, 17.98], [9.655, 5.911, 20.539], [4.389, 6.983, 18.882], [7.908, 2.077, 21.026], [5.317, 4.923, 17.024], [0.907, 3.517, 22.554], [2.65, 0.662, 20.54], [6.316, 2.098, 16.945], [2.658, 5.912, 20.54], [9.654, 0.661, 20.541], [2.668, 0.422, 18.505], [4.408, 8.768, 22.548], [6.155, 0.662, 20.54], [8.225, 3.064, 17.36], [4.324, 1.716, 18.942], [0.905, 0.709, 22.498], [6.16, 5.912, 20.537], [6.161, 3.19, 20.737], [2.656, 9.915, 22.125], [8.367, 9.122, 14.666], [3.039, 2.589, 14.101], [-0.053, 3.507, 12.692], [9.974, 5.753, 15.118], [9.544, 2.96, 9.826], [7.468, 2.896, 11.365], [5.48, 6.634, 12.379], [7.069, 7.048, 14.334], [4.65, 0.396, 13.901], [7.948, 4.933, 14.07], [7.745, 3.757, 15.563], [1.028, 8.553, 17.459], [7.923, 1.777, 18.956], [2.482, 4.304, 17.856]]}, "run_times": ["melt and quench of 2 cells with the learned potential PET-MAD, 64 runs (158 atoms): 1,994 to 8,509 s each on 4 vCPUs (AMD EPYC, Intel Xeon).", "r²SCAN relaxation, 126 runs (158 atoms): 89 to 1,089 s each on 16 vCPUs (AMD EPYC, Intel Xeon).", "HSE06 single point, 4 runs (158 atoms): 384 to 628 s each on 16 vCPUs (AMD EPYC, Intel Xeon)."]}